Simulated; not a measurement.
{"step": "Ru(cymene)(tmm)* → Ru(cymene)* + tmm*", "covered_by": "tmm*, 3 in the cell, or 1.9 a nm²", "abbreviations": {"tmm": "trimethylenemethane, C4H6", "cymene": "p-cymene, C10H14"}, "face": "Ru(0001)", "about": "Part of a network of reactions for the thermal atomic layer deposition of Ru on itself. The slab was cut from the crystal at rev-vdW-DF2's lattice (a = 2.711, c = 4.276 Å), and is 6.4 Å thick, with its lowest 50% of atoms held. In rev-vdW-DF2's tests of this slab with Cl, CO and an adatom, a finer k-mesh than the energies' moved an energy of adsorption by up to 0.01 eV (0.5%), a wider cell (where the site was the same) by 0.01 eV (0.6%), and more held layers by 0.07 eV (3.3%), where the percentages are of those energies' mean size.", "method": "Plane-wave PAW DFT in our DFT code. rev-vdW-DF2 made the structures and vibrations, from starts that learned potentials proposed, and r²SCAN+rVV10, optB88-vdW and RPBE are single points on those structures. optB88-vdW is close kin to rev-vdW-DF2, so their agreement shows little. RPBE has no dispersion, so it binds large fragments too weakly, to the slab and to each other. A star marks what is adsorbed. Energies are electronic, with no zero-point energy unless they say so. PET-MAD ran with D3 dispersion. The slab is Ru100, with its lowest 50 atoms held, in a cell of 1.59 nm² by 27.5 Å, with a dipole correction. Its k-mesh is 2×2 shifted for structures and 3×3 shifted for energies, which are extrapolated from a Gaussian smearing of 0.2 eV. Each energy had a search for lower electronic states. rev-vdW-DF2's also tested for a magnet, and the other methods have spin only where it found one. In a bond or a structure the slab's atoms are marked (s) and the layer's (l), and z is from the slab's highest atom under the layer alone. Atoms count as bonded within 1.22 times the sum of their covalent radii plus 0.1 Å, and hollows of different stacking aren't told apart. Wavenumbers are with the slab held still, so by the reduced mass the stretch of a bond to one of its atoms is too low, by up to about half where that atom is much the lighter. The layer is held still too, so the stretch of a heavy atom's bond to one of its light atoms can be several times too low. The layer's copies are spectators, and whatever the equation names is added to them. Every structure has that same count, which stay whole on the slab but are arranged anew, and its energy is taken against the layer alone, as its own search arranged it, which needn't be the lowest way. What is added can squeeze the spectators into the rest of a small cell, which can cost more than on a wide face at this coverage. Only a metal atom that is added, bare or in a complex, may bond to spectators, and not if one of its ligands is their like. Any other bond to one counts as another species, and so as another step. Whether such a layer would form, or last at a process's temperature, isn't tested here. Each reactant and product is at its lowest found, in a cell of its own with the whole layer. But Ru(cymene)(tmm)* was sought by landing the free molecule, so a lower form may lie behind a barrier. A path may pass through such a form, and the values still count from the given one.", "the_layer_alone_in_rev-vdW-DF2": {"copies_by_their_bonds": {"C to 1 Ru (×3)": 3}}, "search": "The learned potential PET-MAD began 64 scans, and refined the lowest. DFT tried 3 of its lowest paths, and a lower one may exist. Moves between sites, of the spectators too, are taken to be faster than the step.", "known_errors": ["Against 15 barriers of small molecules on Ru, Rh, Ir and NiAl, derived from measurements (three are those of functionals that match molecular beams, one of them RPBE), the mean absolute error was 0.41 eV (46% of the mean size) in rev-vdW-DF2, 0.50 (55%) in r²SCAN+rVV10, 0.35 (39%) in optB88-vdW and 0.16 (18%) in RPBE. On average rev-vdW-DF2 put the 7 from the gas 0.56 eV (77%) too low, the 5 splittings on the surface 0.29 eV (31%) too low and the 3 recombinations 0.28 eV (22%) too high. In rev-vdW-DF2, 29 differences between them of over 0.2 eV (0.87 on average) were 58% off, and 86% had the right sign. So rev-vdW-DF2 missed our pass mark (0.2 eV and 25%, with differences under 50% off and 85% right in sign). RPBE met it. Trends between faces are barely tested. No measured case had a halogen, a precursor or a large ligand, or was on Mo or a silicide.", "In all 26 whole reactions that were checked against tabulated enthalpies (of metal halides, carbonyls and RuO₄), all four methods put the way from the gaseous precursor to the film too far uphill, by a mean 1.6 to 1.9 eV a molecule (47% to 57% of the mean size). Their spread doesn't show this error, and how it's shared among the steps is unknown.", "That check is of clean faces. Among spectators only two values were checked, water's binding among O on Ru and CO's barrier to burning among O on Rh (with 0.44 of a layer, against the measured 0.5), and the mean absolute error was 0.18 eV (20% of the mean size) in rev-vdW-DF2, 0.33 (37%) in r²SCAN+rVV10, 0.18 (21%) in optB88-vdW and 0.27 (30%) in RPBE. These are too few for a pass.", "A lower arrangement may exist. A fragment that is no step's reactant has seldom had such a start.", "Of 161 random states and tops on covered faces, a search twice as long from another seed found one lower by over 0.1 eV for 29 (18%), by 1.12 eV at most, and only a higher one for 25. It found one for 1 of the 2 that had none.", "In 14 random cases with no spin in the narrower cells, VASP's r²SCAN+rVV10 gave the saddles' heights over their two ends within 0.008 eV of this program's on average (1.0% of their mean size), and 0.04 eV at worst."], "outcome": "On the lowest proposed path DFT couldn't converge this step's saddle, so the barrier is only an estimate, which may be too high or too low. The top is no stationary point: DFT relaxed it with its reacting coordinates held where PET-MAD's path was highest, and with springs on any other bond within the adsorbate that was about to part. Its distances from the slab were held too, as a first relaxation slid away from that point or was otherwise unsound. ", "in_rev-vdW-DF2": {"apart": {"Ru(cymene)(tmm)*": "no bond to the slab"}, "at_the_top": {"bonds_to_the_slab_Å": {"Ru1–Ru(s)": [2.38, 2.42, 2.72], "C2–Ru(s)": [2.19, 2.26, 2.32], "H3–Ru(s)": [1.84], "H4–Ru(s)": [1.85]}, "own_bonds_Å": {"C2–H3": 1.18, "C2–H4": 1.18, "C2–C5": 1.51, "C5–C6": 1.38, "C5–C9": 1.39, "C12–C16": 1.5, "C16–C17": 1.4, "C17–C19": 1.4, "C19–C21": 1.4, "C21–C22": 1.52, "C22–C24": 1.53, "C22–C28": 1.53, "Ru1–C32": 2.29, "C21–C32": 1.42, "Ru1–C34": 2.43, "C16–C34": 1.41, "C32–C34": 1.42}, "bader_charge_e": -0.33, "bader_charges_e": {"Ru1": 0.14, "C2": -0.32, "C5": 0.02, "C6": -0.08, "C9": -0.12, "C12": 0.02, "C16": -0.01, "C17": -0.02, "C19": -0.03, "C21": -0.05, "C22": 0.07, "C24": 0.02, "C28": 0.02, "C32": -0.11, "C34": -0.09}, "work_function_eV": {"the_layer_alone": 4.32, "with_it": 3.78}, "moment_of_the_cell_μB": 0.73, "to_the_nearest_spectators_Å": ["H35–H(l) 1.89", "H10–H(l) 1.92", "H23–H(l) 2.00"]}}, "notes": ["Ru(cymene)(tmm)* is bound differently on the clean face (C to 1 Ru (×3); H to 1 Ru), so the two faces' values are of unlike states.", "The clean face's top is no saddle.", "The two faces' tops are bound in unlike ways, so their difference includes a change of path.", "In RPBE the reactant lies above the free molecule at this structure, so barriers and rates from that state mean little there."], "run_times": ["a search for a fragment's layers with the learned potential PET-MAD (180 atoms): 4,801 s on 16 vCPUs (Intel Xeon).", "anneals by molecular dynamics, and relaxations with a learned potential, and not DFT (130 atoms): 103 s on one shared H100.", "relaxations with a learned potential, and not DFT (130 atoms): 1 s on one shared H100.", "rev-vdW-DF2 relaxation of a slab in our DFT code, 4 runs (130 atoms): 121 to 221 s each on 16 vCPUs (AMD EPYC).", "rev-vdW-DF2 single point on a slab in our DFT code, with a search for lower electronic states, 3 runs (130 atoms): 147 to 1,310 s each on 16 vCPUs (AMD EPYC, Intel Xeon).", "a search for a fragment's poses with the learned potential PET-MAD (135 atoms): 1,266 s on 16 vCPUs (AMD EPYC).", "a search for a step's saddles with the learned potential PET-MAD, 2 runs (135 to 165 atoms): 7,421 to 9,769 s each on 16 vCPUs (AMD EPYC, Intel Xeon).", "a search for a fragment's poses among spectators with the learned potential PET-MAD (165 atoms): 619 s on 16 vCPUs (AMD EPYC).", "rev-vdW-DF2 search for a saddle and its ends in our DFT code, with the learned potential PET-MAD choosing the steps (165 atoms): 38,770 s on 16 vCPUs (Intel Xeon).", "r²SCAN+rVV10 single point on a slab in our DFT code, with a search for lower electronic states (130 atoms): 849 s on 16 vCPUs (Intel Xeon).", "optB88-vdW single point on a slab in our DFT code, with a search for lower electronic states (130 atoms): 178 s on 16 vCPUs (Intel Xeon).", "RPBE single point on a slab in our DFT code, with a search for lower electronic states (130 atoms): 193 s on 16 vCPUs (Intel Xeon).", "rev-vdW-DF2 relaxation of a held top in our DFT code, with the learned potential PET-MAD choosing the steps (165 atoms): 596 s on 16 vCPUs (AMD EPYC).", "rev-vdW-DF2 single point on a slab in our DFT code, with a search for lower electronic states (165 atoms): 1,024 s on 32 vCPUs (AMD EPYC).", "r²SCAN+rVV10 single point on a slab in our DFT code, with a search for lower electronic states (165 atoms): 1,088 s on 32 vCPUs (Intel Xeon).", "optB88-vdW single point on a slab in our DFT code, with a search for lower electronic states (165 atoms): 595 s on 32 vCPUs (AMD EPYC).", "RPBE single point on a slab in our DFT code, with a search for lower electronic states (165 atoms): 525 s on 32 vCPUs (AMD EPYC).", "rev-vdW-DF2 force constants of an adsorbate by finite differences in our DFT code, 6 runs (165 atoms): 2,958 to 6,120 s each on 16 vCPUs (AMD EPYC, Intel Xeon)."]}